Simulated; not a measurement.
{"formula": "MnCoAs", "space_group": "Pnma", "property": "magnetic moments under pressure", "method": {"name": "r²SCAN, from cells of slightly less and more volume with the shape and atoms relaxed, at 0 K", "program": "dft", "known_error": "In our tests of r²SCAN on three strongly magnetic metals, the net moment's fall with pressure was within 12% of the measured one in two of them, but three times too small in YFe₂, and in 29 crystals whose d ln m/d ln V was 1 or more, another meta-GGA found no magnetic order in half, and typically differed by a factor of two in the rest."}, "notes": ["r²SCAN can give V, Cr or Mn moments that are too large, or that the real metal lacks, and may then make it far too soft. In one test, on ten metals in which a third or more of the atoms were of those elements and had at least 1 μB, three bulk moduli were 24 to 43% below the measured ones, and the rest within 18%.", "The remaining notes are on the crystal's structure and ground state.", "A real form can lie above another if it is made at high pressure or temperature. DFT can also misrank two forms, as r²SCAN puts rutile above anatase, and hcp Co above bcc.", "r²SCAN puts the magnetic metals Cr, Fe and Co too low in energy beside many of their compounds, so one that has been made can seem unstable, most of all where that element is among its competing phases.", "r²SCAN can give a metal moments that are too large, or that the real one lacks, and can choose the wrong order.", "r²SCAN's large moments on Mn made several metals' volumes over 5% too large in our tests."], "structure": {"cell": {"a": 6.278, "b": 3.668, "c": 6.921}, "sites": [["Mn", "4c", 0.0274, 0.25, 0.1745], ["Co", "4c", 0.1374, 0.25, 0.5628], ["As", "4c", 0.264, 0.25, 0.8757]], "relaxed_in": "r²SCAN", "starting_structure": "a calculated one from the Materials Project"}, "values": {"log_moment_slope_with_log_volume": 2.25, "hydrostatic_bulk_modulus_GPa": 86.1}, "ground_state": {"method": "r²SCAN", "program": "dft", "energy_above_hull_meV_per_atom": 37, "magnetic_order": "ferrimagnetic"}, "notes_on_the_results": {"notes": ["With 2% less and more volume (steps of 0.02 in ln V), and the shape and atoms relaxed, in the same magnetic order, the pressure changes by +1.85 and −1.60 GPa, which is a bulk modulus of 86.1 GPa. Each 1% of volume changes a by 0.48%, b by 0.33% and c by 0.18%.", "The integral of the spin density's size, which is 1.57 μB per atom, changes by −4.58% when squeezed and by +4.42% when stretched, so d ln m/d ln V is 2.25. The net moment changes by +0.035 and −0.030 μB per formula unit.", "The remaining notes are on the crystal's structure and ground state.", "The crystal lies 37 meV per atom above another structure of this formula, one built by analogy in space group P4/nmm."]}, "run_times": {"this_property": ["r²SCAN relaxation in a fixed cell, 6 runs (12 atoms, 588 k-points, spin-polarised): from 40 s (2 steps) to 65 s (4 steps) on 16 vCPUs (AMD EPYC), summing to 5.0 min."]}}